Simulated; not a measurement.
{"formula": "AuZn6Ga2", "space_group": "Immm", "property": "orbital make-up of the electronic states", "method": {"name": "r²SCAN, with Löwdin's projections of the states", "program": "our DFT code", "known_error": "In our tests on 61 crystals, our DFT code and VASP agreed within 0.05 eV on a centre and 1 point on a share nine times in ten, but another choice of orbitals often changes a share by 10 to 60% of itself, and typically moves a centre by 0.1 eV, or by 0.3 for an early metal's d and 0.7 for a metal's p."}, "notes": ["Our DFT code projects the states on free atoms' orbitals, made orthogonal by Löwdin's method, and our own script averages over energy, so counts and shares are approximate.", "A shell's centre is the mean energy of the middle 80% of its filled states, over all its element's atoms, and its marks are the means around their 10% and 90% points. Its count includes its share of the bonds, so a formally empty shell has one too.", "In our tests against measurement (in arXiv:1505.05245 and arXiv:2007.11150), r²SCAN put the d states of Zn and Cd 1.6 to 3.2 eV too high.", "Energies are from the Fermi level, and states are counted down to −12 eV, or −17 for Zn 3d, Ga 4s and Ga 4p. A shell may have gaps between its marks, so its centre is a mean and needn't be a level. Weight in a distant band can pull a mark far out, and the centre too.", "Densities of states are of both spins, and are converged to about 5%, except beside narrow peaks and in dips. Those at the Fermi level are averaged over about 0.1 eV, so beside a steep edge they take in its tail.", "These states are calculated without spin–orbit coupling, which would split Au 5d."], "caution": "Some of these results are doubtful; see the notes after them.", "values": {"filled_shells": {"Au 5d": {"electrons_per_atom": 9.8, "centre_eV": -5.17, "lower_mark_eV": -7.2, "upper_mark_eV": -4.1}, "Zn 3d": {"electrons_per_atom": 10.0, "centre_eV": -7.48, "lower_mark_eV": -7.9, "upper_mark_eV": -7.0}, "Ga 4s": {"electrons_per_atom": 1.6, "centre_eV": -6.78, "lower_mark_eV": -9.6, "upper_mark_eV": -2.0}, "Ga 4p": {"electrons_per_atom": 3.5, "centre_eV": -3.1, "lower_mark_eV": -7.3, "upper_mark_eV": -0.6}}, "states_at_the_fermi_level_per_eV_per_atom": 0.29, "mean_states_per_eV_per_atom_in_ranges_from_the_fermi_level": {"−1.5 to 0 eV": 0.33, "−0.3 to 0 eV": 0.3, "0 to 0.3 eV": 0.3, "0 to 1.5 eV": 0.27}, "shares_at_the_fermi_level_percent": {"Ga 4p": 41, "Ga 4s": 4, "Zn 3d": 2, "Au 5d": 1, "the rest": 51}, "states_at_the_fermi_level_per_eV_per_atom_of_its_element": {"Au 5d": 0.037, "Zn 3d": 0.01, "Ga 4s": 0.057, "Ga 4p": 0.54}}, "structure": {"cell": {"a": 4.148, "b": 6.058, "c": 12.532}, "sites": [["Au", "2a", 0, 0, 0], ["Zn", "4h", 0, 0.2422, 0.5], ["Zn", "8l", 0, 0.252, 0.1677], ["Ga", "4i", 0, 0, 0.3313]], "relaxed_in": "r²SCAN", "starting_structure": "a calculated one from the Alexandria database"}, "ground_state": {"method": "r²SCAN", "program": "our DFT code", "energy_above_hull_meV_per_atom": 56, "magnetic_order": "none"}, "notes_on_the_results": {"notes": ["Within 1.5 eV of the Fermi level the density of states, per eV and atom and averaged over about 0.1 eV, is highest (0.39) at −1.00 eV. Within 1.5 eV of the Fermi level it is lowest (0.24) at +1.30 eV.", "The rest of the states lies in shells that aren't named, such as most elements' outer s, or in no orbital, as between the atoms. At the Fermi level it is so large that the named shells are a poor description. Most metals' empty p shells aren't projected on, so their neighbours' counts and shares take in part of that weight.", "The remaining notes are on the crystal's structure and ground state.", "The crystal's relaxation began in space group C2/m with 9 atoms in the primitive cell, and ended within 0.03 Å of the higher symmetry of space group Immm."]}, "run_times": {"this_property": ["Our DFT code, r²SCAN single point with density of states (9 atoms, 441 k-points, 2,448-point k-mesh for the density of states): 35 s on 16 vCPUs (AMD EPYC)."]}}